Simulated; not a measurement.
{"formula": "VRh3Zn2", "space_group": "P4/mmm", "property": "plasma frequency and Fermi velocity", "method": {"name": "r²SCAN", "program": "The DFT code and BoltzTraP2 26.3.1", "known_error": "In our tests on 28 metals, its plasma frequencies missed the measured ones by 13% in the median and were mostly too high, most of all in the magnets Fe and FeSn, at 1.7 and 2.6 times the measured."}, "notes": ["BoltzTraP2 interpolated the bands from 1456 irreducible k-points. The sums over the Fermi surface are at 300 K, without spin–orbit coupling, averaged over magnetic domains. The plasma frequency is Drude's, unscreened. All electrons are taken to have one mean free path λ, which isn't calculated. Correlations that make electrons heavier are left out.", "These are the figures of the magnetic order that is given, and can change much with that order.", "The remaining notes are on the crystal's structure and ground state.", "r²SCAN can give a metal moments that are too large, or that the real one lacks, and can choose the wrong order."], "caution": "The crystal's structure or ground state is in some doubt; see the notes after the results.", "structure": {"cell": {"a": 3.016, "c": 8.851}, "sites": [["V", "1a", 0, 0, 0], ["Rh", "1d", 0.5, 0.5, 0.5], ["Rh", "2h", 0.5, 0.5, 0.162], ["Zn", "2g", 0, 0, 0.3375]], "relaxed_in": "r²SCAN", "starting_structure": "a calculated one from the Alexandria database"}, "values": {"plasma_frequency_eV": 3.57, "rms_fermi_velocity_1e5_m_per_s": 4.01, "resistivity_times_mean_free_path_1e-16_ohm_m2": 16.7, "lowest_plasma_frequency_eV": 3.38, "highest_plasma_frequency_eV": 3.66, "resistivity_times_mean_free_path_along_best_axis_1e-16_ohm_m2": 14.8, "resistivity_times_mean_free_path_along_worst_axis_1e-16_ohm_m2": 22.3}, "ground_state": {"method": "r²SCAN", "program": "dft", "energy_above_hull_meV_per_atom": 38, "magnetic_order": "antiferromagnetic", "kind_of_order_is_decided_in_this_method": false}, "notes_on_the_results": {"notes": ["The plasma frequency is 3.66 eV in the ab plane and 3.38 along c, with a root mean square of 3.57. On their own k-mesh, these sums have 0.41 states per eV and atom at the Fermi level.", "The resistivity times λ is 14.8 × 10⁻¹⁶ Ω m² in the ab plane and 22.3 along c, with a harmonic mean of 16.7.", "The remaining notes are on the crystal's structure and ground state.", "The crystal lies 38 meV per atom above another structure of this formula, one built by analogy with a form of Rh₃Zn₂Si, in space group Cmmm.", "The magnetic order is undecided, since the lowest states are too close to rank with confidence.", "In its magnetic order, a distortion strains the crystal by up to 2.8%, which is averaged out in the structure that is given."]}, "run_times": {"this_property": ["r²SCAN single point with band energies, 10 runs (12 atoms, 576 k-points, spin-polarised): from 26 s (bands at 98 k-points) to 48 s (bands at 485 k-points) on 16 vCPUs (AMD EPYC), summing to 6.5 min.", "BoltzTraP2, band interpolation and Boltzmann transport, 4 runs (12 atoms): from 6 s (20 bands, 98 irreducible k-points) to 19 s (22 bands, 1,456 irreducible k-points) on 4 vCPUs (Intel Xeon), summing to 39 s.", "Together these used 1.8 vCPU-hours."]}}